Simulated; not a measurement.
{"formula": "Pd15PtZn4", "space_group": "P4/mmm", "property": "optical response and colour of a metal", "method": {"name": "r²SCAN", "program": "dft", "known_error": "In our tests on 21 metals, its reflectance near 633 nm missed the measured one by 4 percentage points in the median, but by 19 to 28 in copper, TiN and AuAl₂, and in an earlier test by 38 in VN."}, "notes": ["The spectrum is that of independent particles, without local fields or spin–orbit coupling. The free electrons' damping isn't calculated, but taken as 0.1 eV. The transitions between bands are smeared by 0.1 eV, and their lifetimes, which would smooth peaks and dips, are left out.", "A reflectance is a flat surface's at normal incidence, and the colour is that of its mirror reflection in daylight. They and ε are means over polarisations. The film is free-standing and has that mean ε, and the sunlight is AM1.5G. The sphere is far smaller than the wavelength, and a value for a range is a mean over photon energy.", "The lowest plasmon is taken as the first energy at which ε₁ rises through zero with an ε₂ under 2, or under 5 if that zero is sharp."], "structure": {"cell": {"a": 3.872, "c": 19.478}, "sites": [["Pd", "1a", 0, 0, 0], ["Pd", "2e", 0, 0.5, 0.5], ["Pd", "2g", 0, 0, 0.2018], ["Pd", "2g", 0, 0, 0.4004], ["Pd", "4i", 0, 0.5, 0.1031], ["Pd", "4i", 0, 0.5, 0.301], ["Pt", "1c", 0.5, 0.5, 0], ["Zn", "2h", 0.5, 0.5, 0.2018], ["Zn", "2h", 0.5, 0.5, 0.4004]], "relaxed_in": "r²SCAN", "starting_structure": "a calculated one from the Alexandria database"}, "values": {"unscreened_plasma_energy_of_free_electrons_eV": 4.62, "least_unscreened_plasma_energy_over_polarisations_eV": 4.13, "polarisation_of_plasmon_and_onset": "across c", "lowest_plasmon_eV": null, "interband_onset_eV": null, "reflectance_percent": {"450 nm": 62, "550 nm": 64, "633 nm": 67, "650 nm": 68}, "permittivity_at_633_nm": {"ε1": -12, "ε2": 17}, "interband_ε2": {"0.5 eV": 98, "0.75 eV": 66, "1 eV": 42, "1.25 eV": 29, "1.5 eV": 25, "2 eV": 17, "3 eV": 9.9, "5 eV": 5.5}, "plasmonic_quality_−ε1/ε2_at_633_nm": 0.67, "colour_CIELAB": {"L*": 84, "a*": 1, "b*": 3, "C*": 3}, "sunlight_absorbed_by_an_opaque_piece_percent": 29, "daylight_through_a_10_nm_film_percent": 25, "width_of_hyperbolic_range_eV": 0.0, "absorption_of_a_small_sphere_in_water_um2_per_um3": {"400 to 700 nm": 17, "700 to 1350 nm": 3.6}, "mean_interband_ε2_from_800_to_2500_nm": 47}, "ground_state": {"method": "r²SCAN", "program": "dft", "energy_above_hull_meV_per_atom": 34, "magnetic_order": "none"}, "notes_on_the_results": {"notes": ["The free electrons' plasma energy is 4.62 eV (4.8 across c and 4.1 along c). The plasmon is given for light polarised across c, where the crystal conducts best. That polarisation's ε₁ first rises through zero at 7.30 eV, but with an ε₂ of 2.7 that is too damped to count as a plasmon. With such a loss a zero counts only if its width is under a fifth of its energy, and this one's width is 5.48 eV. That polarisation has no plasmon up to 24 eV.", "For light polarised across c, the ε₂ of the transitions between bands is already over 1 at 0.3 eV, the lowest energy that is looked at, so no onset is given.", "At 633 nm, depending on the polarisation, it reflects 69% across c and 64% along c, a contrast of 5 points.", "The absorption of a small sphere of it in water has no strong, clear peak between 0.5 and 5 eV, but rises to 92 μm² per μm³ by 5 eV. The sphere's plasmon needs ε₁ near −3.5 and a small ε₂."]}, "run_times": {"this_property": ["r²SCAN single point with independent-particle optics (20 atoms, 256 k-points, 128-point k-mesh for the optics, 341 bands, k·p interpolation between the k-points): 7.9 min on 4 vCPUs (Intel Xeon)."]}}